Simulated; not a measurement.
{"formula": "AgInMo2O8", "space_group": "P-3m1", "property": "large polarons", "method": {"name": "r²SCAN, by Fröhlich's model and Feynman's solution of it, from the band masses, the Born charges and the vibrations at Γ", "program": "dft", "known_error": "In our tests on six simple semiconductors and halides, the electrons' coupling lay within 20% of the value that follows from measurements in five (listed by Devreese, arXiv:cond-mat/0004497) and was half of it in CuCl (whose measured phonon we took from memory), and holes, edges of d or f bands and compounds of Pb, Bi or Po weren't tested."}, "notes": ["Spin–orbit coupling is left out. Where an edge is made of the levels of In, other than s levels, it can change that carrier's mass severalfold, and the other values change with the mass.", "Masses are in electron masses, at the polar phonons' energy from each band edge, and α is the Fröhlich coupling. The model leaves out short-range forces, which can trap a carrier whatever its α.", "The remaining notes are on the crystal's structure and ground state.", "r²SCAN puts Cu's and Ag's filled d levels too high, so such a compound's gap is typically 0.8 to 1.5 eV too narrow, and can close."], "caution": "Some of these results are doubtful; see the notes after them.", "values": {"electron_frohlich_coupling": null, "electron_polaron_binding_meV": null, "electron_polaron_mass_m_e": null, "hole_frohlich_coupling": null, "hole_polaron_binding_meV": null, "hole_polaron_mass_m_e": null, "mean_longitudinal_polar_phonon_meV": null}, "structure": {"cell": {"a": 5.83, "c": 6.509}, "sites": [["Ag", "1a", 0, 0, 0], ["In", "1b", 0, 0, 0.5], ["Mo", "2d", "1/3", "2/3", 0.21], ["O", "2d", "1/3", "2/3", 0.9472], ["O", "6i", 0.1653, 0.8347, 0.2959]], "relaxed_in": "r²SCAN", "starting_structure": "a calculated one from the Alexandria database"}, "ground_state": {"method": "r²SCAN", "program": "dft", "energy_above_hull_meV_per_atom": 27, "magnetic_order": "none"}, "notes_on_the_results": {"notes": ["A vibration at Γ is imaginary, at 49i cm⁻¹, so the crystal would distort. That vibration's kinetic energy is 86% O and 14% Mo.", "ε∞ is 3.49. What follows is for the undistorted crystal, and leaves out any vibration that stays imaginary with the long wave's own field. By the others, 1/ε∞ − 1/ε₀, as a mean over directions, is 0.160. The longitudinal polar modes that screen most lie between 15 and 118 meV. One mean stands for them only roughly. Of all this, only ε∞ counts as a value.", "Electrons, at L: the conductivity mass is 2.3, and α uses ⟨√m⟩² = 2.7. Summed over the polar modes, α is 4.77, and with a mean phonon of 47 meV the length √(ħ/2mω) is 5.5 Å. The polaron is bound by 241 meV, and its mass is 15. With the band's anisotropy, the coupling is taken to add to the polaron's mass as α = 5.94 would in a round band. By direction and band, the masses run from about 1.3 to 9.3 or more, so one mass stands for them only roughly. The polaron's mass is unsure, since at so strong a coupling it rises steeply with any error in α, and the carrier may trap itself. None of these numbers for the electrons counts as a value, since the crystal would distort.", "Holes, at M: the conductivity mass is 16, and α uses ⟨√m⟩² = 20. Summed over the polar modes, α is 13.33, and with a mean phonon of 47 meV the length √(ħ/2mω) is 2.0 Å. The polaron is bound by 1020 meV, and its mass is 11000. By direction and band, the masses run from about 11 to 39 or more, so one mass stands for them only roughly. The polaron's binding and mass are unsure, since so strongly coupled a carrier may well trap itself and hop, which a large polaron's model doesn't describe. None of these numbers for the holes counts as a value, since the crystal would distort.", "The remaining notes are on the crystal's structure and ground state.", "Another structure of this formula, one from the Materials Project in space group C2, lies 7 meV per atom below the crystal."]}, "run_times": {"this_property": ["r²SCAN DFPT Γ-point phonons, permittivity and Born charges with their ground state (12 atoms, 4×4×4 k-mesh, further k-points of its own for the field's response): 31 s on 16 vCPUs (Intel Xeon).", "r²SCAN single point with band energies, 2 runs (12 atoms, 4×4×4 k-mesh, bands at 98 k-points): 6 to 12 s each on 16 vCPUs.", "Together these used 13 vCPU-minutes."]}}